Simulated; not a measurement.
{"material": "amorphous Al₇₉B₂₁ oxide", "nominal_atomic_percent": {"Al": 31.6, "B": 8.4, "O": 60.0}, "how_its_cells_were_made": "The learned potential PET-MAD-S 1.6 cooled 6 melts of about 100 atoms (starting temperature 3400 to 4000 K) at 93 to 110 K/ps, with its pressure corrected to DFT's, to 45% of their starting temperature, and then to 300 K in a few ps. VASP, in r²SCAN+rVV10 without spin, then relaxed each glass's atoms and volume at 0 K. Springs kept the hot anions from pairing. So fast a quench leaves more disorder than a real glass has, and the composition may really crystallise or unmix.", "cells": 6, "density": {"method": "The volume that VASP's r²SCAN+rVV10 gave after the learned potential's quench.", "known_error": "It was 4% from the measured density (root mean square) in 45 oxide glasses and dense films.", "g_per_cm3": 3.0}, "thermal_conductivity": {"method": "Calculated by the harmonic theory of Allen and Feldman, in r²SCAN+rVV10 without spin, by our plane-wave PAW DFT code. That relaxed each cell's atoms again at its volume, to 0.003 eV/Å, and found its force constants by perturbation theory, at 500 eV and Γ. They were interpolated to 4×4×4 wavevectors, with the long-ranged forces of the Born charges. A mode's diffusivity sums its couplings to the others by the heat flux, and we gave that sum's delta function a Gaussian's standard deviation of 1.6 meV, which is four spacings of the lower half of the modes. The modes have Bose–Einstein statistics, and the structure is frozen at every temperature. Anharmonicity, the long free paths of sound waves, any electrons' heat and a film's interfaces are left out.", "known_error": "It usually reads low, and it failed its check on films. For about 55 bulk oxide glasses at room temperature, it gave a median 0.8 of the measured value, and 0.65 to 1.1 for eight in ten. About a quarter of those were measured as diffusivities, which we multiplied by our own heat capacities. For 19 oxide and nitride films the median was 0.8 too, but that range was 0.5 to 1.6, and it predicted the changes between one laboratory's films no better than assuming none. In–Zn and In–Ga–Zn oxides read 0.45 to 0.75, and no oxide of Hf or Zr could be checked. Other temperatures are nearly unchecked, and the cold values can be much lower still, as Si₃N₄'s was at 100 K.", "numerical_tests": "In tests on three to fourteen oxide cells each, other k-points, a higher cutoff or HSE06 moved the value at 300 K by under 2%. Twice the atoms moved Al₂O₃'s by 2%, and SiO₂'s by −1 ± 8%. VASP's force constants, with our own sum, agreed within 3% in two cells.", "cautions": ["Some of these results are doubtful; see the notes after them."], "at_300_k_w_per_m_k": 1.31, "its_standard_error_over_the_cells": 0.04, "by_cell_at_300_k_w_per_m_k": {"1": 1.23, "2": 1.33, "3": 1.3, "4": 1.16, "5": 1.42, "6": 1.42}, "thermal_diffusivity_at_300_k_mm2_per_s": 0.547, "by_temperature_w_per_m_k": {"100 K": 0.503, "150 K": 0.793, "200 K": 1.02, "250 K": 1.19, "300 K": 1.31, "400 K": 1.47, "500 K": 1.57, "600 K": 1.63}, "notes_on_the_results": {"cautions": ["In cells 2, 5 and 6, halving or doubling the Gaussian changes the value at 100 K by 10 to 11%."]}}, "minimum_thermal_conductivity": {"method": "Cahill and Pohl's formula, for comparison, with the speeds of sound from Voigt's averages of VASP's r²SCAN+rVV10 elastic constants. For those a learned potential proposed how the ions follow a strain.", "known_error": "For about 75 oxides and nitrides, the value at 300 K was a median 1.0 times the measured one, and 0.7 to 1.6 for eight in ten. Such cells' Young's moduli average about a fifth under the measured ones, so the speeds are probably a tenth low.", "longitudinal_and_transverse_speeds_km_per_s": [7.88, 4.38], "at_300_k_w_per_m_k": 1.4, "at_high_temperature_w_per_m_k": 1.9}, "thermodynamics": {"method": "Our harmonic sums over the same r²SCAN+rVV10 modes of our DFT code, at constant volume.", "known_error": "They weren't checked against measurements. They leave out anharmonicity, expansion, the glass transition and the configurational entropy.", "heat_capacity_j_per_g_k": {"100 K": 0.225, "150 K": 0.4, "200 K": 0.558, "250 K": 0.691, "300 K": 0.799, "400 K": 0.953, "500 K": 1.05, "600 K": 1.12}, "vibrational_entropy_at_300_k_j_per_k_and_mole_of_atoms": 12.4, "zero_point_energy_mev_per_atom": 99.6}, "vibrations": {"method": "Our sums over the same harmonic r²SCAN+rVV10 modes and Allen–Feldman diffusivities of our DFT code, with the cells pooled. A participation ratio is 1 where all atoms share a mode's energy equally.", "known_error": "They weren't checked against measurements. In four cells of various glasses, VASP's wavenumbers agreed within about 5 cm⁻¹ (root mean square). So small a cell describes the lowest band poorly, and overstates a localised mode's participation ratio.", "columns": ["per cent of the modes", "their mean diffusivity in mm²/s", "per cent of the conductivity at 300 K", "their mean participation ratio at Γ", "per cent of the infrared intensity at Γ, by the Born charges of every cell"], "by_wavenumber_per_cm": {"0 to 100": [2.2, 1.343, 8.6, 0.34, 0.2], "100 to 200": [9.9, 0.753, 21.3, 0.45, 1.2], "200 to 300": [13.5, 0.632, 22.6, 0.48, 3.4], "300 to 400": [13.6, 0.555, 18.0, 0.47, 7.3], "400 to 500": [11.5, 0.495, 11.8, 0.45, 9.7], "500 to 600": [11.0, 0.417, 8.0, 0.43, 12.8], "600 to 700": [10.8, 0.31, 4.8, 0.36, 16.4], "700 to 800": [9.6, 0.265, 2.9, 0.31, 14.3], "800 to 900": [6.8, 0.232, 1.4, 0.21, 9.4], "900 to 1000": [4.0, 0.169, 0.5, 0.12, 4.9], "1000 to 1100": [2.5, 0.085, 0.1, 0.06, 3.3], "1100 to 1200": [1.2, 0.103, 0.0, 0.04, 3.8], "1200 to 1300": [1.1, 0.091, 0.0, 0.04, 3.2], "1300 to 1400": [0.6, 0.063, 0.0, 0.04, 2.5], "1400 to 1500": [1.2, 0.134, 0.0, 0.04, 4.8], "1500 to 1600": [0.6, 0.114, 0.0, 0.04, 2.8]}}, "dielectric_response": {"method": "Perturbation theory in r²SCAN+rVV10 by our DFT code, on a shifted 2×2×2 mesh, with the ions' part from the harmonic modes at Γ. One soft mode can dominate that part in a cell, so these are medians over every cell.", "known_error": "These weren't themselves checked against measurements. In 356 oxide cells both constants were a median 2% above those of a method in VASP, whose static constant erred by about 25% against measured oxides. That one was 1.6 to 1.8 times too high for five of nine films with much La or Zr, and only 0.4 to 0.6 of the four highest measured constants, those of Nb₂O₅, SrTa₂O₆, LaLuO₃ and a bismuth borate.", "electronic_dielectric_constant": 2.71, "static_dielectric_constant": 7.41, "mean_born_charges_e": {"Al": 2.78, "B": 2.23, "O": -1.78}}, "run_times": ["r²SCAN+rVV10 relaxation, perturbation theory with a field and Allen–Feldman sums in our DFT code, 6 runs (100 atoms): 300 to 733 s each on 16 vCPUs (AMD EPYC)."]}